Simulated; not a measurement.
{"formula": "CaPdAs", "space_group": "P-6m2", "property": "electric field gradients and quadrupole couplings", "method": {"name": "r²SCAN", "program": "dft", "known_error": "In our tests on 74 crystals, 83 quadrupole couplings of various elements lay typically 10% from the measured ones, and within 25% four times in five, though small ones can be far off."}, "notes": ["The gradients are for atoms at rest. Vzz is the tensor's principal value of largest size. A coupling is the size of eQVzz/h, for the isotope's tabulated quadrupole moment Q (Stone, IAEA, INDC(NDS)-0833, 2021)."], "caution": "Some of these results are doubtful; see the notes after them.", "values": {"sites": {"Ca": {"Vzz_1e21_V_per_m2": -0.49, "asymmetry": 0.0, "isotope": "43Ca", "quadrupole_coupling_size_MHz": 0.482, "highest_NQR_line_MHz": 0.103}, "Pd": {"Vzz_1e21_V_per_m2": null}, "As": {"Vzz_1e21_V_per_m2": -2.45, "asymmetry": 0.0, "Vzz_axis": "along c", "isotope": "75As", "quadrupole_coupling_size_MHz": 18.4, "highest_NQR_line_MHz": 9.21}}}, "structure": {"cell": {"a": 4.248, "c": 4.073}, "sites": [["Ca", "1a", 0, 0, 0], ["Pd", "1d", "1/3", "2/3", 0.5], ["As", "1f", "2/3", "1/3", 0.5]], "relaxed_in": "r²SCAN", "starting_structure": "a calculated one from the Alexandria database"}, "ground_state": {"method": "r²SCAN", "program": "dft", "energy_above_hull_meV_per_atom": 0, "magnetic_order": "none"}, "notes_on_the_results": {"notes": ["In 10²¹ V/m², Vzz comes out as +10.5 (asymmetry 0.00) at Pd. That isn't given as a value, since it's what is left of large parts that cancel, on which our codes have disagreed.", "At As, a coarser mesh of k-points changes the gradient by 8%.", "By Löwdin's projections, As's p orbital along the axis of Vzz holds 1.39 electrons, and the two across it 1.29 each on average. These counts move charge from anions to cations, so they compare only between sites with like neighbours, and to about 0.03 electron. In our tests an imbalance of under 0.2 electron followed the gradient poorly.", "At Ca, a coarser mesh of k-points may change the gradient by up to a quarter, or by 0.04 × 10²¹ V/m² where it is small."]}, "run_times": {"this_property": ["r²SCAN single point with electric field gradients (3 atoms, 18,928 k-points): 26 s on 16 vCPUs (Intel Xeon).", "r²SCAN single point with electric field gradients (3 atoms, 7,220 k-points): 32 s on 4 vCPUs (Intel Xeon).", "r²SCAN single point (3 atoms, 16×16×16 k-mesh): 32 s on 4 vCPUs (Intel Xeon).", "Together these used 11 vCPU-minutes."]}}